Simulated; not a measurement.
{"property": "migration barrier of a dopant or an impurity", "host": "InP", "host_structure": "zinc-blende", "guest": "S", "defect": "interstitial S", "charge": 0, "unpaired_electrons": 0, "choice_of_charge": "A rough first look in r²SCAN tried the charges +2, 0 and −2. This one was taken as the lowest of those over part of the gap. It needn't be the stable one at a given Fermi level.", "definition": "The highest point of the lowest path that was found on which the guest can travel without end in at least one direction, counted from the defect's lowest form (a form is a relaxed local minimum), at a fixed charge and spin. As for diffusion in equilibrium, the path needn't pass through that form, though a guest that starts there has to get out of it first. The guest may take a host atom's site while that atom stays beside it (within 3.3 Å for the lowest form, unless the path has a lower one, and about 4.7 Å on the way, or 0.3 Å more in the larger cell). It leaves out the energy to form the defect, and any trapping at others.", "method": "Plane-wave PAW DFT in our DFT code, on the host's r²SCAN lattice, with the supercell fixed and all atoms free. Forms were relaxed from many starts and joined by climbing-image elastic bands, in r²SCAN at 420 eV, in 64 sites with 2×2×2 k-points. The search then went on from its low forms and hops in 216 sites with one mean-value k-point. In all it took 72 relaxations and 34 bands in r²SCAN. r²SCAN's barrier is from single points on the deciding structures, at 520 eV with 2×2×2 k-points. HSE06's adds to each of those the change from r²SCAN to HSE06 in the 64-site cell, where both relaxed the forms and the bands. HSE06 had no search of its own. The barrier has no spin polarisation. Single points at 420 eV, with the searches' k-points, then tested the lowest form and the highest saddle against r²SCAN's triplet and, if that lay under 2.5 eV above, against a start with opposite spins. Warnings about magnetism can come from those. There is no zero-point, thermal, spin–orbit or added dispersion term.", "known_errors": "Against measured barriers of interstitials, r²SCAN missed 13 in covalent semiconductors, mostly silicon, by 0.11 eV on average (at worst 0.75 too low); 5 of H, Li and He in TiO₂, SnO₂ and In₂O₃ by 0.42 eV on average (at worst 1.15 too low); and 10 loosely measured ones, most in nitrides, by 0.43 eV on average (at worst 1.15 too low). HSE06 did about as well. None was of a halogen or in HfO₂, ZrO₂ or Al₂O₃, and a measured barrier can include trapping or be along a harder direction. The search can miss a lower form or path. A second one, with other random starts and twice the effort, moved 3 of 97 barriers by over 0.1 eV. VASP, on the same structures, came within 0.02 eV of 18 r²SCAN barriers of closed-shell defects in hosts with a gap, on average, and 0.11 at worst.", "migration_barrier_eV": {"r2SCAN": 0.91, "HSE06": 0.97}, "r2SCAN_barrier_is_for_travel": "in all three dimensions", "directions": {"about": "These are r²SCAN's as relaxed, and those by extent count from form A. Directions and planes are in the conventional cell, and stand for their equivalents, which together may span more dimensions than one path does. All but the lowest had a lighter search, and so are upper bounds.", "r2SCAN_barriers_by_extent_of_travel_eV": {"in all three dimensions": 0.92}}, "path": {"about": "Structures and energies here are r²SCAN's as relaxed, before the final single points, and energies count from form A. A letter stands for all of a form's copies by symmetry, and a hop may be taken either way. Up to five of the lowest forms are listed, with those on the path. Other atoms than those named may lie well off their sites.", "forms": {"A": {"r2SCAN_energy_eV": 0.0, "is": "S between the sites. Nearest to the guest are 1 P at 2.10 Å and 1 In at 2.41 Å."}, "B": {"r2SCAN_energy_eV": 0.83, "is": "S between the sites, with a displaced P atom 2.9 Å from it. Nearest to the guest are 3 In at 2.47 to 2.57 Å and 1 P at 2.94 Å."}}, "hops": [{"hop": 1, "between": ["A", "A"], "largest_moves": "S by 1.2 Å and In by 1.0 Å", "r2SCAN_energies_along_it_eV": [-0.03, 0.32, 0.92, 0.35, 0.0], "is_the_highest": true}, {"hop": 2, "between": ["A", "A"], "largest_moves": "P by 1.2 Å and S by 1.1 Å", "r2SCAN_energies_along_it_eV": [-0.05, 0.05, 0.27, 0.6, 0.28, 0.06, 0.0]}, {"hop": 3, "between": ["A", "A"], "largest_moves": "S by 1.9 Å", "r2SCAN_energies_along_it_eV": [-0.03, 0.01, 0.09, 0.04, -0.03, -0.05]}], "a_sequence_of_hops_that_repeats": [1, 2, 3], "at_the_highest_saddle": "Nearest to the guest are 1 In at 2.35 Å and 2 P at 2.39 to 2.41 Å."}, "r2SCAN_as_relaxed_by_sites_in_the_supercell_eV": {"64": 0.91, "216": 0.92, "64, for the larger cell's form and saddle": 0.91}, "structures": {"about": "The cells are the host's r²SCAN ones. The atoms are those within 4.5 Å of the guest, in Å from it, as r²SCAN relaxed them. The saddle needn't lie beside the lowest form.", "space_group": "F-43m (216)", "conventional_cell_ang": [[5.907, 0.0, 0.0], [0.0, 5.907, 0.0], [0.0, 0.0, 5.907]], "supercell_ang": [[0.0, -17.722, 0.0], [-17.722, 0.0, 0.0], [0.0, 0.0, -17.722]], "lowest_form": ["S 0.00 0.00 0.00", "P 1.49 -1.47 0.20", "In -0.77 0.80 -2.14", "P -2.10 2.12 -0.35", "In -0.38 -2.73 1.41", "In 2.75 0.40 1.41", "P -1.87 -1.07 2.69", "P 1.10 1.89 2.69", "In -3.31 0.44 1.16", "In -0.41 3.33 1.16", "P -1.98 -1.05 -3.33", "P 1.08 2.00 -3.33", "In 2.61 -2.58 -1.79", "In -0.39 0.41 4.16", "P -1.86 -3.99 -0.24", "P 4.01 1.88 -0.24"], "highest_saddle": ["S 0.00 0.00 0.00", "In -2.35 0.00 0.00", "P 0.07 -1.69 1.69", "P 0.07 1.70 -1.70", "In 1.43 -0.04 3.02", "In 1.43 -3.02 0.04", "In 1.43 3.03 -0.06", "In 1.43 0.05 -3.03", "P 2.82 1.49 1.47", "P 2.82 -1.47 -1.49", "P -3.30 -1.59 -1.60", "P -3.30 1.60 1.59", "In 4.29 0.01 -0.01", "In -1.54 -2.93 -2.94", "In -1.54 2.94 2.93"]}, "warnings_in_any_run_including_those_set_aside": {"cutoff_below_recommended": "The cutoff of 420 eV is below the recommended 500 eV.", "lost_moment": "An atom or the cell lost its initial magnetic moment.", "changed_spin": "The magnetic moment of an atom or the cell changed by 0.1 Bohr magnetons between two SCF runs.", "neb_end_point": "The last end point is at least 0.734 eV higher than another geometry on the same side of the energy maximum, so the barrier from this end point is underestimated."}, "run_times": ["a first look at one charge, with several r²SCAN relaxations side by side, in our DFT code (65 atoms): 994 s on 16 vCPUs (AMD EPYC).", "a stretch of the search, which is many r²SCAN relaxations and elastic bands, in our DFT code, 2 runs (65 atoms): 3,553 to 6,221 s each on 16 vCPUs (AMD EPYC).", "r²SCAN single point, in our DFT code, 2 runs (65 atoms): 52 to 54 s each on 16 vCPUs (AMD EPYC).", "a stretch of the search, which is many r²SCAN relaxations and elastic bands, in our DFT code (217 atoms): 2,794 s on 32 vCPUs (AMD EPYC).", "r²SCAN single point, at the higher cutoff and on the finer mesh, in our DFT code, 2 runs (217 atoms): 357 to 417 s each on 16 vCPUs (AMD EPYC).", "relaxations in r²SCAN and then in HSE06, in our DFT code (65 atoms): 235 s on 16 vCPUs (AMD EPYC).", "elastic bands in r²SCAN and then in HSE06, with their ends' relaxations, in our DFT code (65 atoms): 663 s on 16 vCPUs (AMD EPYC).", "HSE06 single point, in our DFT code (65 atoms): 218 s on 16 vCPUs (AMD EPYC).", "r²SCAN single points that test a closed shell against spin-polarised states, in our DFT code (217 atoms): 431 s on 32 vCPUs (AMD EPYC).", "r²SCAN and HSE06 single points that test a closed shell against spin-polarised states, in our DFT code, 2 runs (65 atoms): 1,051 to 1,136 s each on 16 vCPUs (AMD EPYC)."]}